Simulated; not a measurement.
{"formula": "InGaN2", "space_group": "Pmc2_1", "property": "band gap", "method": {"name": "HSE06, without phonons or spin–orbit coupling, but for the values that name the coupling", "program": "dft", "known_error": "In our tests on 150 semiconductors to which it gave 1 to 4 eV, HSE06 missed the measured gap by 0.3 eV on average, and was up to about 1 eV too narrow in ionic ones."}, "values": {"band_gap_eV": 1.59, "gap_type": "direct", "valence_top_at": "Γ", "conduction_bottom_at": "Γ", "least_direct_gap_eV": 1.59, "band_gap_with_spin_orbit_eV": 1.59}, "measured": ["Measured on In0.5Ga0.5N (alloy, wurtzite, P63mc): band gap 1.75 eV (film, 295 K, optical absorption)."], "structure": {"cell": {"a": 3.344, "b": 5.855, "c": 5.452}, "sites": [["In", "2a", 0, 0.1736, 0], ["Ga", "2b", 0.5, 0.3394, 0.499], ["N", "2a", 0, 0.1838, 0.6014], ["N", "2b", 0.5, 0.3573, 0.1423]], "relaxed_in": "r²SCAN", "starting_structure": "an ordered model of a disordered alloy, made by putting other elements into a structure from the Materials Project or the Crystallography Open Database and relaxing it with the learned potential PET-OMat"}, "ground_state": {"method": "r²SCAN", "program": "dft", "energy_above_hull_meV_per_atom": 33, "band_gap_eV": 0.85, "magnetic_order": "none"}, "notes_on_the_results": {"notes": ["Spin–orbit coupling doesn't change the gap in r²SCAN on this structure, and so is taken not to change HSE06's."]}, "run_times": {"this_property": ["HSE06 single point with band energies (8 atoms, 160 k-points, bands at 1 k-point): 16 s on 16 vCPUs (AMD EPYC).", "r²SCAN+SOC single point with band energies (8 atoms, 144 k-points, with a search for the band edges over many further k-points): 21 s on 16 vCPUs (AMD EPYC).", "Together these used 9.9 vCPU-minutes.", "Of these, the runs added for a study of the band edges with spin–orbit coupling (methods run: r²SCAN+SOC) used 5.6 vCPU-minutes.", "A calculation may also rest on runs that weren't added for it."]}}